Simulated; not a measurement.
{"material": "amorphous Ge₂₉Sb₁₇Se₃₀Te₂₄", "family": "infrared chalcogenide glasses", "design": {"base": "Se", "second": "Ge", "second_percent": 29, "third": "Sb", "third_percent": 17, "fourth": "Te", "fourth_percent": 24}, "nominal_atomic_percent": {"Ge": 29.0, "Sb": 17.0, "Se": 30.0, "Te": 24.0}, "method": "One cell of this glass, which learned potentials quenched from the melt and DFT then relaxed. One cell's values scatter about the glass's. The melts were cooled under a load, which was chosen to bring six trial glasses near their measured densities. So fast a quench leaves more disorder than a real glass has, and the composition may really crystallise or unmix. VASP then calculated the cells in r²SCAN+rVV10 at one k-point, without spin. A cell counts as relaxed if no force is over 0.15 eV/Å. A learned potential proposes how the ions follow a strain or a field, and directions in which it slides are pinned. That can leave one cell's modulus a fifth too high. The moduli are Voigt's averages, an upper bound. Neighbours are counted within 0.4 Å of the sum of their covalent radii but not across four-membered rings, and their means are over the atoms. The mean bond length averages each kind of bond's median. The formation energy is from the elements' crystals and molecules, whose runs had their own cutoff and k-meshes, with no correction. The electrons' responses are plain r²SCAN's. The spectrum is of independent electrons on a finer mesh, with the empty bands raised by HSE06's shift. Tauc's line is fitted where α is 100,000 to 400,000 per cm. The index is at 1550 nm, from that spectrum alone. The index leaves out the defects' absorption, below the Tauc gap or under 0.25 eV in r²SCAN. A nearly gapless cell's index can be a fifth from the others'.", "check_against_measurements": {"summary": "Against measurements on chalcogenide films and glasses, this method's mean error, and its root-mean-square error in a change, were: density 3% low and 4% (32 cases, and 1 with no value); Young's modulus 14% low and 20% (32 cases); index 7% high and 11% (18 cases); dielectric constant κ 4% high and 24% (8 cases, and 2 with no value); Tauc gap 22% low and 29% (27 cases). Over amorphous materials of all sorts, they were 1% high and 2% for 50 bond lengths, and 1% high and 13% for 53 coordination numbers. Between like materials the Tauc gap did no better than predicting no change. There were too few cases to judge dielectric constant κ. No formation energy or thermal conductivity was compared.", "properties": {"density": {"bar": "met", "least_change_taken_as_resolved": "10%"}, "Young's modulus": {"bar": "missed, with an error in a change of 20%, against a bar of 13% and 44% for predicting no change", "least_change_taken_as_resolved": "22%"}, "refractive index": {"bar": "missed, with an error in a change of 11%, against a bar of 3.5% and 22% for predicting no change", "least_change_taken_as_resolved": "13%"}, "mean bond length": {"bar": "missed, with an error in a change of 2.7% among films, against a bar of 2% and 22% for predicting no change", "least_change_taken_as_resolved": "4%"}, "mean coordination number": {"bar": "missed, with an error in a change of 13% (15% among films), against a bar of 10% and 69% for predicting no change", "least_change_taken_as_resolved": "17%"}}, "failed": {"Tauc gap, between like materials": "an error in a change of 29%, against a bar of 9% and 24% for predicting no change"}}, "atoms_in_the_cell": {"Ge": 30, "Sb": 18, "Se": 31, "Te": 25}, "density_g_per_cm3": 5.353, "youngs_modulus_gpa": 24.449, "mean_coordination": 2.75, "mean_bond_length_angstrom": 2.682, "formation_energy_ev_per_atom": -0.055, "static_dielectric_constant": 30.7, "refractive_index": 4.173, "tauc_gap_ev": 0.763, "bulk_modulus_gpa": 19.462, "shear_modulus_gpa": 9.472, "electronic_dielectric_constant": 14.394, "hse06_gap_between_levels_at_gamma_ev": 0.835, "failures": [], "structure_from_the_learned_potential": {"cubic_cell_side_angstrom": 14.494, "positions_angstrom": {"Ge": [[12.184, 1.017, 5.854], [12.594, 13.141, 10.937], [12.257, 2.576, 10.72], [7.802, 5.577, 3.055], [10.218, 8.27, 0.983], [0.753, 10.028, 8.352], [5.151, 10.619, 7.023], [10.852, 10.501, 2.865], [4.211, 8.609, 9.695], [7.12, 7.122, 14.164], [10.09, 4.476, 7.862], [1.782, 3.794, 13.939], [11.179, 12.984, 8.886], [11.792, 8.747, 6.227], [4.217, 1.95, 8.66], [9.474, 8.229, 11.389], [5.304, 13.766, 11.284], [3.785, 6.823, 1.093], [8.427, 9.912, 5.304], [7.714, 13.29, 1.913], [5.239, 12.909, 4.765], [4.339, 12.972, 0.005], [9.082, 2.415, 5.303], [1.1, 1.712, 2.563], [9.689, 6.097, 4.803], [6.872, 6.195, 11.729], [5.525, 10.212, 1.66], [5.641, 8.179, 4.559], [1.312, 12.543, 4.896], [0.139, 12.595, 0.275]], "Sb": [[0.71, 6.491, 6.219], [5.066, 2.896, 12.571], [0.725, 0.399, 8.489], [13.244, 8.532, 9.582], [6.126, 5.695, 7.561], [14.371, 8.841, 1.782], [12.626, 0.658, 14.236], [9.184, 0.233, 11.922], [8.152, 12.933, 7.932], [2.294, 12.987, 11.138], [5.43, 2.147, 4.68], [11.894, 5.42, 13.844], [10.983, 0.659, 2.168], [1.325, 3.035, 4.876], [3.67, 4.026, 3.358], [8.298, 4.056, 10.937], [1.651, 4.404, 9.454], [0.507, 7.568, 11.74]], "Se": [[10.705, 11.042, 5.34], [4.211, 11.611, 12.318], [1.797, 7.86, 9.244], [7.837, 10.373, 7.725], [7.354, 8.045, 10.292], [7.39, 12.026, 4.175], [3.852, 4.105, 7.396], [6.195, 2.172, 10.284], [13.219, 11.02, 2.597], [9.851, 0.201, 5.478], [5.994, 5.701, 4.882], [9.696, 5.792, 0.695], [1.64, 6.12, 0.36], [10.158, 12.691, 1.679], [0.032, 5.031, 11.658], [10.96, 3.96, 5.424], [11.03, 13.043, 12.796], [13.831, 0.698, 11.19], [3.137, 2.428, 1.333], [8.852, 9.144, 13.497], [7.608, 3.258, 13.314], [3.851, 10.967, 9.032], [2.537, 2.232, 10.549], [11.016, 2.41, 13.086], [4.842, 0.118, 3.165], [11.468, 7.537, 4.075], [5.947, 0.15, 13.479], [3.499, 11.301, 4.642], [7.024, 11.574, 0.276], [13.038, 0.291, 3.654], [4.618, 8.007, 7.244]], "Te": [[7.531, 8.395, 2.367], [1.991, 14.386, 13.56], [1.649, 13.6, 2.384], [14.383, 11.344, 11.622], [10.356, 1.043, 9.393], [9.067, 6.967, 7.236], [4.385, 5.576, 11.474], [13.198, 13.25, 7.153], [13.974, 3.029, 0.931], [14.141, 5.227, 3.973], [7.712, 3.027, 7.409], [12.947, 6.16, 7.978], [4.806, 8.635, 13.964], [5.458, 13.761, 7.219], [7.659, 12.445, 10.735], [10.824, 9.915, 9.987], [10.763, 5.91, 11.235], [0.096, 9.22, 5.722], [7.774, 2.672, 3.069], [5.602, 4.98, 0.928], [1.747, 10.391, 0.389], [12.681, 8.283, 13.926], [3.224, 7.863, 3.396], [14.057, 2.962, 8.014], [2.338, 0.301, 6.057]]}}, "structure_relaxed_by_dft": {"cubic_cell_side_angstrom": 14.588, "positions_angstrom": {"Ge": [[12.255, 0.888, 5.877], [12.693, 13.215, 11.121], [12.265, 2.533, 10.95], [7.866, 5.65, 2.919], [10.282, 8.289, 0.915], [0.889, 10.155, 8.37], [5.293, 10.659, 7.079], [10.839, 10.458, 2.821], [4.276, 8.713, 9.687], [7.245, 6.886, 14.181], [10.415, 4.731, 7.706], [1.762, 3.745, 14.182], [11.208, 13.001, 9.111], [11.83, 8.867, 6.166], [4.267, 2.171, 8.492], [9.532, 8.15, 11.38], [5.336, 13.872, 11.331], [3.803, 6.803, 1.09], [8.302, 9.931, 5.36], [7.634, 13.384, 1.92], [5.264, 13.031, 4.888], [4.49, 13.098, 0.064], [9.199, 2.562, 5.302], [1.027, 1.732, 2.699], [9.918, 6.22, 4.557], [6.866, 6.176, 11.696], [5.665, 10.05, 1.648], [5.675, 8.285, 4.642], [1.291, 12.644, 5.017], [0.178, 12.736, 0.333]], "Sb": [[0.909, 6.686, 6.118], [5.056, 2.989, 12.698], [0.636, 0.348, 8.662], [13.467, 8.574, 9.586], [6.21, 5.78, 7.509], [14.425, 8.951, 1.749], [12.673, 0.63, 14.462], [9.27, 0.237, 12.163], [8.261, 12.947, 8.006], [2.26, 13.09, 11.343], [5.453, 2.184, 4.859], [12.127, 5.514, 13.858], [10.94, 0.603, 2.238], [1.147, 3.035, 5.044], [3.59, 4.066, 3.653], [8.202, 3.932, 10.894], [1.26, 4.439, 9.344], [0.61, 7.635, 11.813]], "Se": [[10.643, 11.022, 5.325], [4.235, 11.739, 12.465], [1.906, 7.942, 9.227], [7.861, 10.402, 7.882], [7.502, 7.964, 10.172], [7.376, 12.134, 4.185], [3.952, 4.411, 7.308], [6.121, 2.172, 10.374], [13.207, 11.119, 2.456], [9.836, 0.312, 5.572], [6.149, 5.804, 4.83], [10.11, 5.748, 0.828], [1.64, 6.133, 0.375], [10.07, 12.743, 1.729], [0.103, 5.073, 11.678], [11.155, 4.008, 5.276], [11.106, 13.095, 12.983], [13.883, 0.707, 11.469], [3.057, 2.527, 1.534], [8.815, 8.996, 13.478], [7.609, 3.346, 13.373], [3.937, 11.067, 9.073], [2.448, 2.265, 10.258], [11.032, 2.356, 13.341], [4.769, 0.185, 3.353], [11.71, 7.73, 3.915], [6.006, 0.194, 13.534], [3.504, 11.424, 4.784], [6.905, 11.668, 0.235], [12.994, 0.053, 3.664], [4.616, 8.129, 7.124]], "Te": [[7.852, 8.536, 2.492], [2.006, 14.535, 13.723], [1.613, 13.745, 2.491], [14.513, 11.39, 11.779], [10.387, 0.968, 9.602], [9.335, 7.159, 7.017], [4.351, 5.556, 11.398], [13.153, 13.223, 7.288], [13.964, 3.026, 1.074], [14.325, 5.352, 3.954], [7.919, 3.21, 7.46], [13.236, 6.238, 7.951], [4.973, 8.511, 14.012], [5.616, 13.879, 7.331], [7.738, 12.594, 10.822], [11.0, 9.84, 10.038], [10.764, 5.824, 11.305], [0.198, 9.398, 5.726], [7.729, 2.683, 3.147], [5.49, 4.859, 1.069], [1.807, 10.513, 0.514], [12.867, 8.359, 13.839], [3.276, 7.988, 3.349], [13.788, 2.818, 8.155], [2.295, 0.297, 6.281]]}}, "run_times": ["melt and quench on a learned NEP in LAMMPS, and an anneal on PET-MAD-S 1.6, 6 runs (96 to 104 atoms): 1,001 to 1,890 s each on 4 vCPUs (AMD EPYC).", "r²SCAN+rVV10 relaxation in VASP, 6 runs (96 to 104 atoms): 545 to 997 s each on 16 vCPUs (AMD EPYC).", "r²SCAN response to a field in VASP, 4 runs (96 to 104 atoms): 1,821 to 3,554 s each on 16 vCPUs (AMD EPYC).", "r²SCAN+rVV10 force constants in VASP, 4 runs (96 to 104 atoms): 467 to 768 s each on 16 vCPUs (AMD EPYC, Intel Xeon).", "r²SCAN+rVV10 elastic constants in VASP, 6 runs (96 to 104 atoms): 756 to 1,516 s each on 16 vCPUs (AMD EPYC, Intel Xeon).", "HSE06 levels in VASP, 4 runs (96 to 104 atoms): 196 to 276 s each on 16 vCPUs (AMD EPYC).", "r²SCAN optical spectrum in VASP, 4 runs (96 to 104 atoms): 477 to 644 s each on 16 vCPUs (AMD EPYC)."]}